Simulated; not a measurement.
{"material": "amorphous Ta₀.₈Si₀.₂O₂.₄ on Ga₂AsSb", "family": "amorphous insulators on silicon, germanium and other cubic channels", "design": {"channel": "Ga2AsSb", "host": "Ta", "guest": "Si", "share": 0.2, "nitrogen": 0}, "what": "one periodic stack of amorphous Ta₀.₈Si₀.₂O₂.₄ and Ga₂AsSb(001), with two interfaces", "formula": "Ga48Ta32As20O108Sb20Si8", "method": "A stack is periodic, with two abrupt interfaces on Ga₂AsSb(001), and has no native oxide, interlayer, hydrogen or fixed charge. Both of the channel's faces end in Ga. The insulator has just enough extra anions to take the electrons of the faces' cut bonds. The channel is an unstrained, ordered cell of eight atoms, and not a random alloy. The insulator was melted and quenched between the faces by the learned potential PET-MAD, with every mass set to 25 u, under restraints that keep the channel whole, its back bonds free of anions, the anions apart and the film unpolarised. Then r²SCAN relaxed it for up to about eight steps at one k-point, with the channel's inner planes held, and lined up the two sides by the potentials at their atoms. The insulator's edges are medians over 6 cells of the glass alone, which PET-MAD quenched and r²SCAN relaxed. They are from PBE0 with 1/ε∞ of exact exchange, in one snapshot of PET-MAD's zero-point and 300 K vibrations. The channel's edges are HSE06's at r²SCAN's lattice, with the valence edge raised as spin–orbit coupling raises r²SCAN's. The code is our DFT code, but for the channel's lattice and spin–orbit shift and the glass's ε∞, which are VASP's.", "check_against_measurements": {"summary": "This method failed its check, against internal photoemission from one group on 12 channels and photoemission from seven groups on silicon. Between channels, a change in the insulator's conduction edge over the channel's valence edge was 0.68 eV off (root mean square), where 0.5 was allowed and predicting no change gives 0.70. A change of insulator was 0.69 eV off for electrons, against 0.64, and 0.87 for holes, against 0.92. Without silica, both were about twice as far off as predicting no change. Against internal photoemission, the conduction edges of insulators other than silica lay 0.5 eV too low on silicon, on average, and 0.5 eV too high on germanium. Barriers for holes were 0.7 eV too high on average, and Al₂O₃'s and HfO₂'s on silicon 0.9 to 2.3 eV too high. Nine of the alloy channels weren't compared, SiGe among them. The channel's gap, which the barrier for electrons subtracts, is unchecked, as are the density, the permittivity and the bonds.", "properties": {}}, "caveats": ["The potential feels no long-range field, and it sets where the ions near the interface end up, and so the interface's dipole. Melting eight pairs again in r²SCAN moved their mean barriers by up to 0.7 eV, and the standard errors leave that out.", "A stack has a gap if r²SCAN gives it over 0.3 eV at its one k-point. The others are averaged in, and the mean is unsound if they are the majority.", "By our own rule, a cell is partly crystallised if its cations' strongest Bragg peak is over half a perfect crystal's. Glassy ones have 0.15 to 0.4 of it, and some lie between.", "The hybrid's gaps of these glasses can miss those of real films by about 2 eV either way. Silica's is 9.9 eV against a measured 8.9 (Afanas'ev and Stesmans, 2000)."], "this_stack": {"electron_barrier_ev": 1.606, "hole_barrier_ev": 4.044, "r2scan_gap_at_one_k_point_ev": 0.995}, "mean_of_all_stacks": {"electron_barrier_ev": 1.626, "hole_barrier_ev": 4.023, "percent_with_a_gap": 100.0}, "partly_crystallised": false, "strongest_bragg_peak_of_the_cations": 0.239, "mean_atom_of_the_channel_faces": {"bonds_to_insulator_anions": 2.0, "bonds_to_insulator_cations": 0.0, "bonds_along_the_face": 0.0, "share_with_under_four_bonds": 0.0}, "largest_force_left_ev_angstrom": 0.063, "quench_ps": 13.8, "structure_from_learned_potential": {"lattice_angstrom": [[11.814, 0.0, 0.0], [0.0, 11.814, 0.0], [0.0, 0.0, 32.011]], "sites_fractional": [["Ga", 0.0263, 0.0252, 0.4596], ["Ga", 0.2125, 0.2264, 0.4584], ["Ga", 0.9518, 0.4375, 0.4597], ["Ga", 0.2535, 0.7783, 0.4593], ["Ga", 0.562, 0.0533, 0.4674], ["Ga", 0.7473, 0.2617, 0.4568], ["Ga", 0.5596, 0.5141, 0.4696], ["Ga", 0.7279, 0.7522, 0.4681], ["As", 0.1143, 0.3698, 0.4147], ["Sb", 0.3849, 0.1274, 0.4195], ["As", 0.1284, 0.8848, 0.4132], ["Sb", 0.3854, 0.6212, 0.4248], ["As", 0.6319, 0.3877, 0.4122], ["Sb", 0.8768, 0.126, 0.4129], ["As", 0.6267, 0.8866, 0.4199], ["Sb", 0.8745, 0.6276, 0.4216], ["Ga", 0.0089, 0.2473, 0.3672], ["Ga", 0.2502, 0.0071, 0.3698], ["Ga", 0.0097, 0.7511, 0.3713], ["Ga", 0.2432, 0.5022, 0.373], ["Ga", 0.509, 0.2552, 0.3707], ["Ga", 0.7427, 0.9991, 0.3698], ["Ga", 0.5083, 0.7509, 0.3733], ["Ga", 0.747, 0.5111, 0.3687], ["As", 0.125, 0.125, 0.3229], ["Sb", 0.375, 0.375, 0.3229], ["As", 0.125, 0.625, 0.3229], ["Sb", 0.375, 0.875, 0.3229], ["As", 0.625, 0.125, 0.3229], ["Sb", 0.875, 0.375, 0.3229], ["As", 0.625, 0.625, 0.3229], ["Sb", 0.875, 0.875, 0.3229], ["Ga", 0.0087, 0.0, 0.2768], ["Ga", 0.2413, 0.25, 0.2768], ["Ga", 0.0087, 0.5, 0.2768], ["Ga", 0.2413, 0.75, 0.2768], ["Ga", 0.5087, 0.0, 0.2768], ["Ga", 0.7413, 0.25, 0.2768], ["Ga", 0.5087, 0.5, 0.2768], ["Ga", 0.7413, 0.75, 0.2768], ["As", 0.125, 0.375, 0.2307], ["Sb", 0.375, 0.125, 0.2307], ["As", 0.125, 0.875, 0.2307], ["Sb", 0.375, 0.625, 0.2307], ["As", 0.625, 0.375, 0.2307], ["Sb", 0.875, 0.125, 0.2307], ["As", 0.625, 0.875, 0.2307], ["Sb", 0.875, 0.625, 0.2307], ["Ga", 0.0087, 0.25, 0.1845], ["Ga", 0.2413, 0.0, 0.1845], ["Ga", 0.0087, 0.75, 0.1845], ["Ga", 0.2413, 0.5, 0.1845], ["Ga", 0.5087, 0.25, 0.1845], ["Ga", 0.7413, 0.0, 0.1845], ["Ga", 0.5087, 0.75, 0.1845], ["Ga", 0.7413, 0.5, 0.1845], ["As", 0.125, 0.125, 0.1384], ["Sb", 0.375, 0.375, 0.1384], ["As", 0.125, 0.625, 0.1384], ["Sb", 0.375, 0.875, 0.1384], ["As", 0.625, 0.125, 0.1384], ["Sb", 0.875, 0.375, 0.1384], ["As", 0.625, 0.625, 0.1384], ["Sb", 0.875, 0.875, 0.1384], ["Ga", 0.0174, 0.9984, 0.0937], ["Ga", 0.2363, 0.2472, 0.0903], ["Ga", 0.0051, 0.5068, 0.0921], ["Ga", 0.2444, 0.7471, 0.0922], ["Ga", 0.5043, 0.0073, 0.0939], ["Ga", 0.7468, 0.2404, 0.0941], ["Ga", 0.5037, 0.5112, 0.0954], ["Ga", 0.7406, 0.7464, 0.0914], ["As", 0.1084, 0.3714, 0.0456], ["Sb", 0.3804, 0.1301, 0.0431], ["As", 0.1391, 0.8831, 0.0481], ["Sb", 0.3824, 0.633, 0.0442], ["As", 0.6236, 0.3784, 0.0592], ["Sb", 0.8844, 0.1172, 0.0473], ["As", 0.6153, 0.8783, 0.0511], ["Sb", 0.8774, 0.6293, 0.043], ["Ga", 0.9591, 0.2756, 0.9971], ["Ga", 0.2796, 0.9744, 0.9986], ["Ga", 0.0248, 0.7627, 0.0036], ["Ga", 0.253, 0.4798, 0.0102], ["Ga", 0.4888, 0.3019, 0.0096], ["Ga", 0.7329, 0.9981, 0.0086], ["Ga", 0.495, 0.7879, 0.9979], ["Ga", 0.755, 0.4617, 0.0108], ["O", 0.9429, 0.9494, 0.5009], ["Ta", 0.3958, 0.9304, 0.5423], ["Si", 0.6757, 0.4928, 0.7693], ["O", 0.4039, 0.0142, 0.8958], ["Si", 0.1708, 0.8925, 0.6062], ["O", 0.4862, 0.1839, 0.8332], ["O", 0.7287, 0.0337, 0.7436], ["O", 0.0521, 0.1091, 0.7938], ["O", 0.6907, 0.0421, 0.8292], ["O", 0.7235, 0.4962, 0.8859], ["O", 0.9184, 0.2554, 0.8412], ["O", 0.0261, 0.3784, 0.7816], ["O", 0.9549, 0.4893, 0.8486], ["O", 0.821, 0.0875, 0.9172], ["Ta", 0.942, 0.751, 0.9033], ["O", 0.8686, 0.6126, 0.6617], ["O", 0.3207, 0.3815, 0.8145], ["O", 0.5383, 0.9495, 0.7314], ["Ta", 0.7637, 0.9065, 0.6318], ["O", 0.8462, 0.3518, 0.4846], ["O", 0.5853, 0.4204, 0.5148], ["O", 0.1618, 0.5363, 0.8162], ["Ta", 0.9248, 0.8731, 0.5493], ["O", 0.778, 0.9128, 0.9652], ["O", 0.6083, 0.2233, 0.6976], ["O", 0.4631, 0.305, 0.5661], ["O", 0.9813, 0.5976, 0.7773], ["O", 0.4456, 0.3422, 0.889], ["Si", 0.2894, 0.5092, 0.832], ["O", 0.5938, 0.928, 0.6412], ["Ta", 0.6326, 0.7143, 0.5561], ["O", 0.8552, 0.8854, 0.8879], ["O", 0.9063, 0.8635, 0.7619], ["O", 0.8137, 0.6766, 0.9205], ["O", 0.5537, 0.3746, 0.6294], ["O", 0.5826, 0.7469, 0.9537], ["O", 0.3835, 0.6013, 0.8228], ["Ta", 0.3005, 0.8071, 0.7463], ["Ta", 0.2033, 0.0759, 0.7736], ["Ta", 0.3574, 0.2564, 0.8484], ["O", 0.6086, 0.1756, 0.8996], ["O", 0.9146, 0.8099, 0.6216], ["Ta", 0.3216, 0.2459, 0.5561], ["O", 0.2192, 0.9084, 0.8802], ["Ta", 0.0097, 0.6905, 0.6449], ["Ta", 0.6888, 0.2368, 0.9439], ["O", 0.1167, 0.5571, 0.6639], ["Ta", 0.8822, 0.289, 0.6208], ["O", 0.1237, 0.1223, 0.4838], ["O", 0.2082, 0.3163, 0.59], ["O", 0.4994, 0.7963, 0.5582], ["O", 0.6681, 0.1261, 0.9843], ["O", 0.6977, 0.7622, 0.6084], ["Ta", 0.6511, 0.6276, 0.9247], ["O", 0.0637, 0.637, 0.9114], ["Ta", 0.078, 0.6176, 0.5324], ["Ta", 0.5216, 0.6958, 0.8206], ["O", 0.9945, 0.8212, 0.9515], ["O", 0.0737, 0.9021, 0.5697], ["O", 0.3851, 0.8784, 0.9699], ["O", 0.142, 0.782, 0.6344], ["O", 0.6083, 0.6776, 0.8687], ["O", 0.4312, 0.7914, 0.8636], ["Ta", 0.3834, 0.4466, 0.9256], ["Ta", 0.6061, 0.3976, 0.5718], ["O", 0.0617, 0.0873, 0.8844], ["O", 0.6424, 0.8007, 0.7966], ["Ta", 0.7282, 0.6364, 0.6873], ["Si", 0.2739, 0.2726, 0.7076], ["O", 0.3372, 0.0875, 0.5565], ["O", 0.258, 0.1244, 0.8332], ["O", 0.4283, 0.7619, 0.7712], ["O", 0.3209, 0.8791, 0.4973], ["Ta", 0.5145, 0.8646, 0.6853], ["O", 0.8129, 0.3311, 0.9855], ["O", 0.5898, 0.5689, 0.7958], ["O", 0.7531, 0.3291, 0.5848], ["O", 0.8044, 0.3003, 0.9032], ["O", 0.1543, 0.7905, 0.7785], ["O", 0.1354, 0.659, 0.9904], ["O", 0.4984, 0.9727, 0.8151], ["O", 0.2534, 0.6607, 0.7242], ["Ta", 0.8175, 0.4089, 0.856], ["Ta", 0.6327, 0.9539, 0.7838], ["O", 0.7633, 0.0546, 0.659], ["O", 0.5227, 0.996, 0.519], ["O", 0.2148, 0.0387, 0.9522], ["O", 0.2855, 0.2947, 0.5042], ["Ta", 0.5349, 0.3824, 0.687], ["O", 0.7525, 0.5848, 0.7424], ["O", 0.4296, 0.5074, 0.6991], ["O", 0.6227, 0.648, 0.4957], ["O", 0.2709, 0.7186, 0.9261], ["O", 0.1526, 0.0261, 0.7217], ["O", 0.2047, 0.5362, 0.5595], ["O", 0.7538, 0.4218, 0.8028], ["O", 0.1534, 0.0043, 0.6351], ["O", 0.3708, 0.3856, 0.985], ["Si", 0.7693, 0.9531, 0.9176], ["O", 0.6385, 0.9528, 0.9022], ["O", 0.7916, 0.8285, 0.6896], ["O", 0.9862, 0.7582, 0.842], ["O", 0.6095, 0.4051, 0.7408], ["O", 0.2328, 0.5099, 0.953], ["Ta", 0.0063, 0.7534, 0.7853], ["O", 0.9979, 0.3911, 0.6175], ["Ta", 0.9636, 0.2326, 0.7719], ["O", 0.6177, 0.5594, 0.5777], ["O", 0.4013, 0.289, 0.6922], ["O", 0.2822, 0.4944, 0.8821], ["Ta", 0.2206, 0.0713, 0.8952], ["O", 0.272, 0.2255, 0.9004], ["O", 0.5865, 0.7288, 0.6932], ["O", 0.7502, 0.7992, 0.5262], ["O", 0.2965, 0.9492, 0.777], ["O", 0.0091, 0.2021, 0.7184], ["Ta", 0.7435, 0.1563, 0.7054], ["O", 0.2236, 0.399, 0.7199], ["O", 0.2989, 0.8839, 0.5898], ["Si", 0.0344, 0.4973, 0.8061], ["O", 0.4904, 0.5535, 0.9273], ["O", 0.5744, 0.3291, 0.9617], ["Ta", 0.1519, 0.4664, 0.6076], ["O", 0.9575, 0.9818, 0.6902], ["O", 0.2753, 0.2049, 0.7524], ["Si", 0.9156, 0.8647, 0.7102], ["Ta", 0.3489, 0.8499, 0.9054], ["O", 0.9695, 0.1584, 0.6289], ["O", 0.8132, 0.229, 0.7565], ["O", 0.0202, 0.4945, 0.5073], ["Ta", 0.9368, 0.1817, 0.8948], ["O", 0.0031, 0.7581, 0.7046], ["O", 0.8205, 0.2882, 0.6727], ["O", 0.6531, 0.5129, 0.6724], ["O", 0.1657, 0.7008, 0.4971], ["Si", 0.1718, 0.6334, 0.9421], ["O", 0.6543, 0.165, 0.4836], ["O", 0.8152, 0.9655, 0.5814], ["Ta", 0.0745, 0.0953, 0.6729], ["O", 0.2942, 0.4849, 0.6348], ["O", 0.3543, 0.8516, 0.6916], ["O", 0.6819, 0.5394, 0.9712], ["O", 0.0008, 0.2478, 0.9416], ["O", 0.9527, 0.721, 0.5356], ["Ta", 0.2717, 0.5296, 0.6919], ["O", 0.0336, 0.5992, 0.5946], ["O", 0.1937, 0.21, 0.6743], ["Ta", 0.5544, 0.0507, 0.8646]]}, "structure_after_r2scan": {"lattice_angstrom": [[11.814, 0.0, 0.0], [0.0, 11.814, 0.0], [0.0, 0.0, 32.011]], "sites_fractional": [["Ga", 0.0207, 0.0138, 0.4582], ["Ga", 0.2083, 0.2197, 0.4561], ["Ga", 0.9482, 0.432, 0.455], ["Ga", 0.2515, 0.7698, 0.4568], ["Ga", 0.558, 0.043, 0.4659], ["Ga", 0.7424, 0.2563, 0.4541], ["Ga", 0.5565, 0.4997, 0.4669], ["Ga", 0.7228, 0.7394, 0.4666], ["As", 0.1124, 0.3642, 0.4127], ["Sb", 0.3822, 0.1218, 0.4196], ["As", 0.1257, 0.8785, 0.4122], ["Sb", 0.3833, 0.6139, 0.4241], ["As", 0.6283, 0.3814, 0.4092], ["Sb", 0.8741, 0.1197, 0.4127], ["As", 0.6251, 0.8787, 0.4196], ["Sb", 0.8718, 0.6234, 0.4204], ["Ga", 0.0044, 0.2417, 0.3665], ["Ga", 0.2476, 0.0042, 0.3695], ["Ga", 0.0067, 0.7475, 0.3704], ["Ga", 0.2411, 0.4993, 0.3723], ["Ga", 0.5038, 0.2488, 0.3697], ["Ga", 0.74, 0.995, 0.3694], ["Ga", 0.5057, 0.7461, 0.3729], ["Ga", 0.7447, 0.5087, 0.3678], ["As", 0.125, 0.125, 0.3229], ["Sb", 0.375, 0.375, 0.3229], ["As", 0.125, 0.625, 0.3229], ["Sb", 0.375, 0.875, 0.3229], ["As", 0.625, 0.125, 0.3229], ["Sb", 0.875, 0.375, 0.3229], ["As", 0.625, 0.625, 0.3229], ["Sb", 0.875, 0.875, 0.3229], ["Ga", 0.0087, 0.0, 0.2768], ["Ga", 0.2413, 0.25, 0.2768], ["Ga", 0.0087, 0.5, 0.2768], ["Ga", 0.2413, 0.75, 0.2768], ["Ga", 0.5087, 0.0, 0.2768], ["Ga", 0.7413, 0.25, 0.2768], ["Ga", 0.5087, 0.5, 0.2768], ["Ga", 0.7413, 0.75, 0.2768], ["As", 0.125, 0.375, 0.2307], ["Sb", 0.375, 0.125, 0.2307], ["As", 0.125, 0.875, 0.2307], ["Sb", 0.375, 0.625, 0.2307], ["As", 0.625, 0.375, 0.2307], ["Sb", 0.875, 0.125, 0.2307], ["As", 0.625, 0.875, 0.2307], ["Sb", 0.875, 0.625, 0.2307], ["Ga", 0.0087, 0.25, 0.1845], ["Ga", 0.2413, 0.0, 0.1845], ["Ga", 0.0087, 0.75, 0.1845], ["Ga", 0.2413, 0.5, 0.1845], ["Ga", 0.5087, 0.25, 0.1845], ["Ga", 0.7413, 0.0, 0.1845], ["Ga", 0.5087, 0.75, 0.1845], ["Ga", 0.7413, 0.5, 0.1845], ["As", 0.125, 0.125, 0.1384], ["Sb", 0.375, 0.375, 0.1384], ["As", 0.125, 0.625, 0.1384], ["Sb", 0.375, 0.875, 0.1384], ["As", 0.625, 0.125, 0.1384], ["Sb", 0.875, 0.375, 0.1384], ["As", 0.625, 0.625, 0.1384], ["Sb", 0.875, 0.875, 0.1384], ["Ga", 0.0163, 0.9995, 0.0923], ["Ga", 0.2342, 0.2489, 0.0895], ["Ga", 0.0056, 0.5063, 0.0915], ["Ga", 0.2454, 0.7464, 0.0912], ["Ga", 0.5051, 0.006, 0.0935], ["Ga", 0.7455, 0.2413, 0.094], ["Ga", 0.5035, 0.5109, 0.0944], ["Ga", 0.7395, 0.7482, 0.0907], ["As", 0.1062, 0.3743, 0.042], ["Sb", 0.3784, 0.1268, 0.0429], ["As", 0.1381, 0.8808, 0.0453], ["Sb", 0.381, 0.6299, 0.0412], ["As", 0.6207, 0.3754, 0.0565], ["Sb", 0.8816, 0.1202, 0.0453], ["As", 0.6141, 0.8789, 0.0475], ["Sb", 0.8759, 0.6274, 0.0414], ["Ga", 0.9516, 0.2797, 0.9944], ["Ga", 0.2789, 0.9748, 0.9964], ["Ga", 0.0288, 0.7525, 0.0015], ["Ga", 0.25, 0.4821, 0.004], ["Ga", 0.4822, 0.2975, 0.0079], ["Ga", 0.734, 0.0002, 0.0052], ["Ga", 0.4913, 0.785, 0.9947], ["Ga", 0.7506, 0.4643, 0.0087], ["O", 0.9344, 0.9369, 0.4988], ["Ta", 0.3927, 0.919, 0.5396], ["Si", 0.6673, 0.4881, 0.7646], ["O", 0.4146, 0.0134, 0.8921], ["Si", 0.1623, 0.8789, 0.6024], ["O", 0.4977, 0.1826, 0.8267], ["O", 0.7229, 0.0173, 0.7385], ["O", 0.0532, 0.0999, 0.792], ["O", 0.6933, 0.0302, 0.8237], ["O", 0.7219, 0.4893, 0.8828], ["O", 0.9161, 0.2492, 0.8365], ["O", 0.0232, 0.3685, 0.7767], ["O", 0.9505, 0.4798, 0.8442], ["O", 0.8383, 0.075, 0.9105], ["Ta", 0.9362, 0.7372, 0.9023], ["O", 0.8526, 0.604, 0.6553], ["O", 0.3373, 0.3803, 0.8018], ["O", 0.5264, 0.9462, 0.7282], ["Ta", 0.7484, 0.8951, 0.6274], ["O", 0.8419, 0.3492, 0.4801], ["O", 0.5891, 0.4018, 0.5107], ["O", 0.1603, 0.52, 0.8125], ["Ta", 0.9175, 0.8602, 0.5477], ["O", 0.7791, 0.9123, 0.9622], ["O", 0.6045, 0.2082, 0.6952], ["O", 0.4611, 0.2939, 0.5629], ["O", 0.98, 0.5852, 0.7727], ["O", 0.478, 0.3561, 0.8768], ["Si", 0.2885, 0.4908, 0.8276], ["O", 0.5795, 0.9194, 0.6368], ["Ta", 0.6247, 0.6957, 0.5537], ["O", 0.8551, 0.8714, 0.8847], ["O", 0.8902, 0.8415, 0.7581], ["O", 0.8044, 0.6671, 0.9192], ["O", 0.5599, 0.3534, 0.6268], ["O", 0.5707, 0.7433, 0.9476], ["O", 0.3718, 0.5965, 0.8259], ["Ta", 0.2875, 0.7982, 0.7439], ["Ta", 0.2065, 0.0681, 0.7748], ["Ta", 0.3782, 0.2686, 0.8426], ["O", 0.6182, 0.1747, 0.8944], ["O", 0.9053, 0.7986, 0.6147], ["Ta", 0.3179, 0.2353, 0.5541], ["O", 0.226, 0.9212, 0.8788], ["Ta", 0.9981, 0.6745, 0.6405], ["Ta", 0.6827, 0.2463, 0.9408], ["O", 0.105, 0.5455, 0.6606], ["Ta", 0.8799, 0.2681, 0.618], ["O", 0.1181, 0.1149, 0.48], ["O", 0.2048, 0.3065, 0.5881], ["O", 0.4921, 0.7788, 0.5533], ["O", 0.6716, 0.129, 0.9776], ["O", 0.684, 0.7447, 0.6076], ["Ta", 0.6408, 0.6198, 0.9218], ["O", 0.0622, 0.6252, 0.9074], ["Ta", 0.0756, 0.607, 0.5292], ["Ta", 0.5109, 0.6855, 0.8181], ["O", 0.9924, 0.8087, 0.949], ["O", 0.067, 0.8983, 0.5658], ["O", 0.3805, 0.8759, 0.9658], ["O", 0.131, 0.7608, 0.6253], ["O", 0.6023, 0.6618, 0.8643], ["O", 0.4322, 0.7938, 0.8589], ["Ta", 0.3911, 0.4191, 0.9219], ["Ta", 0.6072, 0.3775, 0.5678], ["O", 0.0823, 0.1108, 0.8817], ["O", 0.6284, 0.7898, 0.7927], ["Ta", 0.7127, 0.632, 0.6815], ["Si", 0.2723, 0.2563, 0.7035], ["O", 0.3323, 0.0776, 0.5524], ["O", 0.2672, 0.136, 0.8306], ["O", 0.4151, 0.7486, 0.7678], ["O", 0.3218, 0.8738, 0.4929], ["Ta", 0.5002, 0.8611, 0.6824], ["O", 0.8034, 0.3345, 0.9796], ["O", 0.573, 0.5598, 0.7889], ["O", 0.7523, 0.3062, 0.5801], ["O", 0.8035, 0.2923, 0.8983], ["O", 0.1395, 0.7816, 0.7739], ["O", 0.141, 0.6523, 0.9849], ["O", 0.4952, 0.9735, 0.8113], ["O", 0.2454, 0.6507, 0.7208], ["Ta", 0.8117, 0.4015, 0.8517], ["Ta", 0.6253, 0.9436, 0.7801], ["O", 0.7563, 0.0429, 0.6543], ["O", 0.5215, 0.9852, 0.5178], ["O", 0.2251, 0.0511, 0.95], ["O", 0.2807, 0.2851, 0.5026], ["Ta", 0.5306, 0.3687, 0.6834], ["O", 0.7407, 0.5805, 0.7364], ["O", 0.42, 0.4901, 0.6962], ["O", 0.6178, 0.6331, 0.4926], ["O", 0.2662, 0.7181, 0.9174], ["O", 0.152, 0.0143, 0.7224], ["O", 0.1989, 0.5245, 0.5574], ["O", 0.749, 0.4218, 0.7982], ["O", 0.1451, 0.9812, 0.6355], ["O", 0.3619, 0.3748, 0.9821], ["Si", 0.7755, 0.948, 0.9141], ["O", 0.6455, 0.9518, 0.8977], ["O", 0.7833, 0.8194, 0.6843], ["O", 0.9782, 0.742, 0.8403], ["O", 0.6107, 0.3945, 0.7354], ["O", 0.2441, 0.5088, 0.9448], ["Ta", 0.9943, 0.7404, 0.7839], ["O", 0.9928, 0.3728, 0.6143], ["Ta", 0.9607, 0.2212, 0.7704], ["O", 0.6135, 0.5398, 0.5736], ["O", 0.3975, 0.2742, 0.6858], ["O", 0.2809, 0.4373, 0.8742], ["Ta", 0.2398, 0.0839, 0.8937], ["O", 0.3148, 0.2296, 0.8998], ["O", 0.5736, 0.7266, 0.6903], ["O", 0.7432, 0.7803, 0.525], ["O", 0.2887, 0.9349, 0.7787], ["O", 0.0087, 0.1904, 0.7167], ["Ta", 0.7404, 0.1432, 0.7023], ["O", 0.2159, 0.3808, 0.7139], ["O", 0.2906, 0.8733, 0.5857], ["Si", 0.0316, 0.4853, 0.8023], ["O", 0.4807, 0.5417, 0.9233], ["O", 0.55, 0.324, 0.9543], ["Ta", 0.1438, 0.4543, 0.6052], ["O", 0.9488, 0.973, 0.6911], ["O", 0.28, 0.1885, 0.7478], ["Si", 0.9051, 0.8522, 0.7069], ["Ta", 0.3513, 0.8499, 0.9023], ["O", 0.9705, 0.1408, 0.6275], ["O", 0.8112, 0.2127, 0.7535], ["O", 0.0223, 0.4868, 0.5017], ["Ta", 0.9425, 0.1823, 0.8922], ["O", 0.9939, 0.7494, 0.6973], ["O", 0.8164, 0.274, 0.6696], ["O", 0.6323, 0.5113, 0.6675], ["O", 0.1648, 0.6918, 0.4947], ["Si", 0.1746, 0.6284, 0.9363], ["O", 0.6476, 0.1586, 0.4798], ["O", 0.797, 0.9503, 0.5764], ["Ta", 0.0728, 0.0784, 0.6734], ["O", 0.2861, 0.4803, 0.6323], ["O", 0.3399, 0.8466, 0.6895], ["O", 0.6689, 0.5317, 0.9682], ["O", 0.9965, 0.2534, 0.9396], ["O", 0.9503, 0.7114, 0.5311], ["Ta", 0.2639, 0.5168, 0.6896], ["O", 0.0207, 0.5803, 0.5903], ["O", 0.1938, 0.1894, 0.6707], ["Ta", 0.5612, 0.0503, 0.8608]]}, "definitions": "The barrier for holes is the channel's valence edge less the insulator's, and that for electrons is the insulator's conduction edge less the channel's. By our own rule, the glass's valence edge passes over one filled level for every 20 anions, which in oxides usually puts it 0.2 to 0.7 eV under the highest, and with nitrogen can put it further. Its conduction edge passes over up to as many empty levels that are spread over fewer than ten atoms.", "run_times": ["r²SCAN and HSE06 on the channel's crystal in our DFT code (8 atoms): 91 s on 16 vCPUs (AMD EPYC).", "melt, quench and vibrations of the glass with PET-MAD, 6 runs (102 atoms): 1,055 to 2,287 s each on 4 vCPUs (AMD EPYC, Intel Xeon).", "r²SCAN relaxation of the glass in our DFT code, 6 runs (102 atoms): 179 to 364 s each on 16 vCPUs (AMD EPYC, Intel Xeon).", "levels of the glass in our DFT code, once with HSE06 and twice with dielectric-dependent PBE0, 6 runs (102 atoms): 189 to 661 s each on 16 vCPUs (AMD EPYC, Intel Xeon).", "melt and quench of the insulator on the channel with PET-MAD, 10 runs (236 atoms): 556 to 1,255 s each on 16 vCPUs (AMD EPYC, Intel Xeon).", "r²SCAN relaxation of the stack in our DFT code, 10 runs (236 atoms): 206 to 521 s each on 16 vCPUs (AMD EPYC, Intel Xeon)."]}